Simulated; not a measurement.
{"formula": "Cu6MgOF11", "space_group": "P1", "property": "band gap", "method": {"name": "HSE06, without phonons or spin–orbit coupling", "program": "dft", "known_error": "In our tests HSE06 and r²SCAN disagreed on which magnets are half-metals, as on Co₂MnSi and Co₂FeSi, and we have no test of one spin's gap against measurement."}, "notes": ["HSE06 exaggerates a metal's splitting of the spins, and can make a half-metal of one that really has no such gap, or no moments.", "The calculation keeps the crystal's symmetry, so it could miss a gap that needs orbitals or charges to order, or atoms to pair.", "The remaining notes are on the crystal's structure and ground state.", "r²SCAN binds monovalent Cu in oxides too weakly against divalent Cu and the metal, by about 0.1 eV for each Cu atom in our test against measurement. So it makes Cu₂O unstable against CuO and Cu, though the real one is stable.", "Without a U, r²SCAN can turn an insulating oxide or halide with moments into a metal.", "r²SCAN can give a metal moments that are too large, or that the real one lacks, and can choose the wrong order."], "caution": "The crystal's structure or ground state is in some doubt; see the notes after the results.", "structure": {"cell": {"a": 4.873, "b": 5.334, "c": 8.502, "alpha": 91.26, "beta": 90.97, "gamma": 90.46}, "sites": [["Cu", "1a", 0, 0, 0], ["Cu", "1a", 0.0062, 0.7385, 0.6194], ["Cu", "1a", 0.0134, 0.3491, 0.3114], ["Cu", "1a", 0.4227, 0.31, 0.5582], ["Cu", "1a", 0.4998, 0.8732, 0.3138], ["Cu", "1a", 0.5312, 0.4691, 0.0157], ["Mg", "1a", 0.5059, 0.8801, 0.8049], ["O", "1a", 0.2907, 0.1393, 0.386], ["F", "1a", 0.1801, 0.0325, 0.7228], ["F", "1a", 0.1918, 0.3031, 0.0632], ["F", "1a", 0.2308, 0.6419, 0.3943], ["F", "1a", 0.337, 0.807, 0.0182], ["F", "1a", 0.3332, 0.5611, 0.7223], ["F", "1a", 0.6803, 0.1765, 0.9045], ["F", "1a", 0.6744, 0.9271, 0.6009], ["F", "1a", 0.7175, 0.5801, 0.2385], ["F", "1a", 0.8091, 0.6981, 0.907], ["F", "1a", 0.7856, 0.0735, 0.2251], ["F", "1a", 0.8103, 0.4411, 0.5507]], "relaxed_in": "r²SCAN", "starting_structure": "a calculated one from the Materials Project"}, "values": {"band_gap_eV": 0.0, "gap_of_one_spin_eV": 3.78, "sizes_of_the_largest_moments_within_atomic_spheres_μB": {"Cu": 0.77}}, "ground_state": {"method": "r²SCAN", "program": "dft", "energy_above_hull_meV_per_atom": 111, "band_gap_eV": 0.0, "magnetic_order": "ferrimagnetic", "kind_of_order_is_decided_in_this_method": false}, "notes_on_the_results": {"notes": ["It is a half-metal in HSE06: the majority spin has a gap of 3.78 eV, with the Fermi level about 2.7 eV above the gap's lower edge.", "In r²SCAN it is a half-metal too.", "The remaining notes are on the crystal's structure and ground state.", "Started from a learned potential's guess instead, DFT relaxes the crystal into another form, with space group P1 and 11.57 Å³ per atom, which is 17 meV per atom lower.", "Another structure of this formula, one from the Materials Project in space group P1 too but with its atoms arranged differently, lies 39 meV per atom below the crystal.", "The magnetic order is undecided, since the lowest states are too close to rank with confidence.", "The ground state's Fermi level lies about 0.3 eV above a gap of about 0.4 eV, with 1 electron between them for every 19 atoms."]}, "run_times": {"this_property": ["HSE06 single point with band energies, 2 runs (19 atoms, 72 k-points, bands at 12 k-points, spin-polarised): 7.4 to 20 min each on 16 vCPUs (Intel Xeon).", "PBEsol+U single point, 2 runs (19 atoms, 12 k-points, spin-polarised): 23 to 25 s each on 4 vCPUs (Intel Xeon).", "PBEsol+U search for the lowest filling of the orbitals (19 atoms, 12 k-points, spin-polarised, light settings): 61 s on 4 vCPUs (Intel Xeon).", "Together these used 7.5 vCPU-hours."]}}